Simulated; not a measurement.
{"formula": "Y5ScIn4", "space_group": "P4/mmm", "property": "relaxed structure and formation energy", "method": {"name": "r²SCAN", "program": "dft", "known_error": "On alloys and other crystals with few anions or none in our tests, it missed measured formation enthalpies by 0.05 eV per atom and volumes by 1.5% on average. Its competing phases and elements may have used any of our builds. Put on one zero, their energies agreed within 0.13 meV per atom in nine of ten, but about one magnetic run in fifty ended in another state."}, "notes": ["A learned potential took the relaxation's first steps, and DFT finished it. No distortion of lower symmetry was looked for, except any that an order of spins or orbitals brings, so the crystal may be unstable against one.", "The hull is built from a list of measured and predicted phases of these elements, in the same method. Most of those were relaxed by a learned potential and then loosely by DFT, which in a few left the potential's cell as it was.", "In our tests the cohesive energies of 22 transition metals missed by 0.4 eV per atom on average, and a compound carries its elements' errors in proportion.", "The states at the Fermi level are averaged over about 0.1 eV.", "A label such as Y1 counts that element's sites, in the structure's order.", "The formation energy is relative to hcp Y (ferromagnetic in r²SCAN, unlike the real metal; the moments lower that metal by about 40 meV per Y atom), hcp Sc (ferromagnetic in r²SCAN, unlike the real metal; the moments lower that metal by about 40 meV per Sc atom) and tetragonal In.", "Our list of phases has no other structure of this formula, so none was compared.", "r²SCAN can give a metal moments that are too large, or that the real one lacks, and can choose the wrong order."], "caution": "Some of these results are doubtful; see the notes after them.", "values": {"formation_energy_eV_per_atom": -0.488, "energy_above_hull_meV_per_atom": 92, "cohesive_energy_eV_per_atom": 3.91, "band_gap_eV": 0.0, "states_at_fermi_level_per_eV_per_atom": 0.5, "unenhanced_sommerfeld_coefficient_mJ_per_K2_per_mol_of_atoms": 1.18, "density_g_per_cm3": 5.82, "volume_Å3_per_atom": 27.06, "magnetic_order": "antiferromagnetic", "kind_of_order_is_decided_in_this_method": true, "net_moment_μB_per_formula_unit": 0.0, "dimensions_of_bonding": 3, "is_polar": false, "nearest_neighbours_Å": {"Y–In": 3.23, "Y–Sc": 3.35}, "neighbours": {"Y1": "8 In at 3.26 Å and 6 Y (4 at 3.76 and 2 at 3.78 Å)", "Y2": "8 In (4 at 3.26 and 4 at 3.28 Å) and 6 Y (5 at 3.76 and 1 at 3.78 Å)", "Y3": "4 In at 3.23 Å, 4 Sc at 3.35 Å and 5 Y at 3.76 Å", "Sc": "8 Y at 3.35 Å, 4 Sc at 3.76 Å and 2 In at 3.88 Å", "In1": "8 Y at 3.26 Å [cube]", "In2": "8 Y (4 at 3.23 and 4 at 3.28 Å), 5 In (4 at 3.76 and 1 at 3.81 Å) and 1 Sc at 3.88 Å"}, "lowest_mixture_of_other_formulas": [{"formula": "Y3In2", "space_group": "I4/mcm", "share_of_atoms": 0.786, "formation_energy_eV_per_atom": -0.592, "structure_is_by_analogy": true}, {"formula": "Y2Sc3In4", "space_group": "Pnma", "share_of_atoms": 0.129, "formation_energy_eV_per_atom": -0.575, "structure_is_by_analogy": true}, {"formula": "Sc2In", "space_group": "P6_3/mmc", "share_of_atoms": 0.086, "formation_energy_eV_per_atom": -0.477, "structure_is_from": "the Materials Project"}], "energy_above_that_mixture_meV_per_atom": 92}, "structure": {"cell": {"a": 3.756, "c": 19.174}, "sites": [["Y", "1a", 0, 0, 0], ["Y", "2g", 0, 0, 0.1969], ["Y", "2g", 0, 0, 0.3931], ["Sc", "1d", 0.5, 0.5, 0.5], ["In", "2h", 0.5, 0.5, 0.0986], ["In", "2h", 0.5, 0.5, 0.2974]], "relaxed_in": "r²SCAN", "before_relaxation": {"source": "a calculated one from the Alexandria database", "space_group": "P4/mmm", "cell": {"a": 3.746, "c": 19.338}, "sites": [["Y", "1a", 0, 0, 0], ["Y", "2g", 0, 0, 0.1975], ["Y", "2g", 0, 0, 0.3959], ["Sc", "1d", 0.5, 0.5, 0.5], ["In", "2h", 0.5, 0.5, 0.0988], ["In", "2h", 0.5, 0.5, 0.2981]]}}, "notes_on_the_results": {"notes": ["Against the structure on which the magnetic orders were first compared, the lowest one's relaxation strains the crystal by up to 2.2% and shifts atoms by up to 0.09 Å."]}, "run_times": {"relaxation_and_ground_state": ["The learned potential PET-MAD, first guess at the structure, which DFT may not use (10 atoms): 20 s on 4 vCPUs (AMD EPYC).", "r²SCAN single point, 6 runs (10 atoms): from 9 s (128 k-points, light settings) to 34 s (196 k-points, spin-polarised, light settings) on 4 vCPUs (AMD EPYC), summing to 2.3 min.", "r²SCAN single point, 11 runs (spin-polarised): from 12 s (20 atoms, 81 k-points, light settings) to 2.4 min (40 atoms, 169 k-points) on 16 vCPUs (AMD EPYC), summing to 8.5 min.", "r²SCAN relaxation, 3 runs (spin-polarised): from 23 s (10 atoms, 144 k-points, 5 steps) to 2.5 min (40 atoms, 98 k-points, 6 steps) on 16 vCPUs, summing to 3.4 min.", "r²SCAN single point with band energies (40 atoms, 169 k-points, bands at 65 k-points, spin-polarised): 3.8 min on 16 vCPUs (AMD EPYC).", "Together these used 4.3 vCPU-hours."]}}